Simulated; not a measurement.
{"material": "amorphous Sc₀.₉Ta₀.₁O₁.₁₆N₀.₂₉ on 4H-SiC", "family": "amorphous insulators on GaN and silicon carbide", "design": {"channel": "4H-SiC", "host": "Sc", "guest": "Ta", "share": 0.1, "nitrogen": 0.2}, "what": "one cell of amorphous Sc₀.₉Ta₀.₁O₁.₁₆N₀.₂₉", "formula": "Sc38Ta4N12O49", "method": "Quenched from the melt with the learned potential PET-MAD, which also gave the vibrations, and relaxed with its cell in r²SCAN (our DFT code). The gap with vibrations is from one snapshot, so its difference from the gap at rest is noisy. A gap is at Γ. It passes over one filled level for every 20 anions, and up to as many empty ones that are spread over fewer than ten atoms. The optical permittivity is from r²SCAN in VASP.", "check_against_measurements": {"summary": "Barriers for holes were compared with 18 photoemission values from three groups, mostly of simple oxides on GaN. A change of insulator within one group's values was 0.63 eV off, against 1.03 eV for predicting no change, but among the metal oxides alone it was hardly better than predicting no change. Barriers for electrons failed the same check (1.6 eV off, no better than no change), and oxynitrides, the interface's own dipole and the other properties are unchecked.", "properties": {"barrier for holes": {"bar": "missed, with an error in a change of 0.63 eV, where 0.5 was allowed and predicting no change gives 1.03", "least_change_taken_as_resolved": "0.65 eV"}}, "failed": {"barrier for electrons": "an error in a change of 1.63 eV, against a bar of 0.50 and 1.60 for predicting no change"}}, "known_limit": "Against 12 measured cases on GaN and SiC, ten of this method's conduction edges were within about 0.8 eV, as often high as low. MgO's was about 3 eV too low, and that of an oxide of Al and Ti 1.5 eV too high. So a change in the barrier for electrons between insulators was no better than predicting none.", "caveats": ["By our own rule, a cell is partly crystallised if its cations' strongest Bragg peak is over half a perfect crystal's. Glassy ones have 0.15 to 0.4 of it, and some lie between.", "The hybrid's gaps of these glasses can miss those of real films by about 2 eV either way. Silica's is 9.9 eV against a measured 8.9 (Afanas'ev and Stesmans, 2000), and MgO's barriers on GaN are 2.3 eV for holes and 0.1 for electrons, against a measured 1.2 and 2.8 (Supardan and colleagues, 2019)."], "quench_ps": 13.8, "partly_crystallised": false, "gap_ev": {"r2scan": 3.488, "hse06": 4.408, "dielectric_dependent_pbe0": 4.904, "dielectric_dependent_pbe0_with_vibrations": 4.387}, "cations": {"Sc": {"anions_around": 5.605, "median_bond_angstrom": 2.113}, "Ta": {"anions_around": 5.0, "median_bond_angstrom": 1.96}}, "largest_force_left_ev_angstrom": 0.027, "structure_from_learned_potential": {"lattice_angstrom": [[11.097, 0.0, 0.0], [0.0, 11.097, 0.0], [0.0, 0.0, 11.097]], "sites_fractional": [["Sc", 0.0197, 0.4859, 0.333], ["O", 0.9533, 0.9672, 0.7253], ["Sc", 0.0358, 0.6253, 0.6291], ["Sc", 0.3239, 0.7378, 0.0672], ["Sc", 0.0682, 0.9006, 0.8581], ["Sc", 0.0343, 0.7796, 0.3406], ["O", 0.5165, 0.3292, 0.0117], ["O", 0.1205, 0.0892, 0.5536], ["N", 0.4584, 0.8353, 0.9731], ["O", 0.4397, 0.7054, 0.7338], ["O", 0.3448, 0.4378, 0.5127], ["O", 0.216, 0.7928, 0.9185], ["Sc", 0.6194, 0.3891, 0.1444], ["O", 0.983, 0.6386, 0.2207], ["Sc", 0.064, 0.694, 0.0649], ["O", 0.6224, 0.2299, 0.4731], ["N", 0.6345, 0.4947, 0.5846], ["Sc", 0.6285, 0.4221, 0.7631], ["O", 0.6546, 0.792, 0.5968], ["Sc", 0.4084, 0.2004, 0.1083], ["Sc", 0.255, 0.7259, 0.7541], ["Sc", 0.5036, 0.6377, 0.3335], ["Ta", 0.8392, 0.5833, 0.8298], ["O", 0.8235, 0.5141, 0.3992], ["O", 0.8522, 0.699, 0.6779], ["O", 0.4509, 0.4364, 0.7664], ["Sc", 0.2119, 0.4223, 0.1277], ["O", 0.8645, 0.8314, 0.2626], ["O", 0.5691, 0.4675, 0.3025], ["Sc", 0.441, 0.8423, 0.6065], ["Ta", 0.7086, 0.1733, 0.6092], ["Sc", 0.7849, 0.6617, 0.2281], ["O", 0.9314, 0.8585, 0.502], ["Sc", 0.7399, 0.6359, 0.5338], ["Sc", 0.3478, 0.9555, 0.8678], ["Sc", 0.7165, 0.1296, 0.1777], ["O", 0.8881, 0.0531, 0.166], ["O", 0.6709, 0.005, 0.3062], ["O", 0.1862, 0.8183, 0.1763], ["Sc", 0.2231, 0.3917, 0.6638], ["Sc", 0.4471, 0.5525, 0.6163], ["O", 0.8839, 0.1723, 0.3754], ["Sc", 0.2432, 0.6068, 0.4631], ["O", 0.9543, 0.2721, 0.9442], ["N", 0.6203, 0.2093, 0.7553], ["Sc", 0.8826, 0.9933, 0.3586], ["O", 0.5612, 0.2179, 0.2188], ["O", 0.6695, 0.7096, 0.3714], ["O", 0.22, 0.5867, 0.0563], ["N", 0.7894, 0.4197, 0.8659], ["Sc", 0.6408, 0.8837, 0.4366], ["Sc", 0.6777, 0.403, 0.4288], ["O", 0.7903, 0.2928, 0.1517], ["O", 0.4376, 0.106, 0.9347], ["N", 0.8595, 0.259, 0.6298], ["Ta", 0.8168, 0.885, 0.6683], ["Ta", 0.9301, 0.3329, 0.7757], ["Sc", 0.4177, 0.2816, 0.857], ["O", 0.0821, 0.2872, 0.3376], ["O", 0.2044, 0.5023, 0.3093], ["O", 0.0816, 0.7772, 0.7136], ["Sc", 0.4954, 0.1151, 0.3596], ["Sc", 0.1034, 0.9095, 0.5763], ["N", 0.2168, 0.5796, 0.6543], ["N", 0.9865, 0.8613, 0.0157], ["O", 0.1941, 0.809, 0.4392], ["O", 0.2729, 0.3053, 0.9802], ["O", 0.6929, 0.7756, 0.1087], ["O", 0.3267, 0.3141, 0.2187], ["Sc", 0.3257, 0.874, 0.3168], ["O", 0.5086, 0.9429, 0.7589], ["Sc", 0.6038, 0.054, 0.8656], ["Sc", 0.0827, 0.9779, 0.1372], ["O", 0.3494, 0.1746, 0.4443], ["Sc", 0.9755, 0.2241, 0.2091], ["N", 0.7426, 0.0073, 0.5649], ["Sc", 0.821, 0.8986, 0.0834], ["O", 0.1114, 0.1527, 0.1135], ["N", 0.9608, 0.4967, 0.7316], ["O", 0.1769, 0.0332, 0.9097], ["Sc", 0.875, 0.42, 0.0458], ["O", 0.7324, 0.8931, 0.8193], ["O", 0.3176, 0.2282, 0.7148], ["Sc", 0.5441, 0.8852, 0.1258], ["O", 0.0493, 0.6249, 0.4507], ["O", 0.6694, 0.0208, 0.0408], ["O", 0.4086, 0.0239, 0.2167], ["N", 0.4317, 0.7632, 0.2206], ["Sc", 0.0116, 0.225, 0.4992], ["O", 0.0968, 0.289, 0.7669], ["N", 0.2805, 0.9165, 0.6753], ["Sc", 0.129, 0.2052, 0.9354], ["O", 0.931, 0.602, 0.9701], ["O", 0.7423, 0.5217, 0.1202], ["Sc", 0.295, 0.0993, 0.5997], ["O", 0.6682, 0.6166, 0.8234], ["O", 0.0246, 0.4053, 0.1501], ["N", 0.4145, 0.6866, 0.4824], ["Sc", 0.2608, 0.3311, 0.3877], ["O", 0.0567, 0.9689, 0.3161], ["O", 0.4703, 0.9489, 0.4543], ["Sc", 0.5735, 0.7763, 0.8387], ["O", 0.1116, 0.3751, 0.5301]]}, "structure_after_r2scan": {"lattice_angstrom": [[10.928, 0.2, 0.18], [0.2, 11.327, -0.02], [0.18, -0.02, 10.952]], "sites_fractional": [["Sc", 0.0093, 0.4969, 0.3263], ["O", 0.9446, 0.9681, 0.7316], ["Sc", 0.0303, 0.6341, 0.6326], ["Sc", 0.321, 0.7381, 0.0611], ["Sc", 0.06, 0.8988, 0.8622], ["Sc", 0.025, 0.7831, 0.339], ["O", 0.5405, 0.3738, 0.9688], ["O", 0.1032, 0.0745, 0.5386], ["N", 0.4454, 0.8449, 0.9589], ["O", 0.4431, 0.7073, 0.7213], ["O", 0.3448, 0.45, 0.5076], ["O", 0.192, 0.7677, 0.9185], ["Sc", 0.6085, 0.3872, 0.1385], ["O", 0.9745, 0.649, 0.2156], ["Sc", 0.0653, 0.6925, 0.0516], ["O", 0.631, 0.2353, 0.4732], ["N", 0.6356, 0.5009, 0.5834], ["Sc", 0.609, 0.4337, 0.8097], ["O", 0.6623, 0.798, 0.5772], ["Sc", 0.3693, 0.173, 0.1246], ["Sc", 0.2551, 0.7316, 0.7503], ["Sc", 0.5046, 0.634, 0.322], ["Ta", 0.8326, 0.5815, 0.8275], ["O", 0.827, 0.5029, 0.3974], ["O", 0.8445, 0.6997, 0.6842], ["O", 0.4229, 0.4173, 0.7505], ["Sc", 0.2179, 0.4259, 0.1325], ["O", 0.8392, 0.8424, 0.2874], ["O", 0.5576, 0.4596, 0.3007], ["Sc", 0.4478, 0.849, 0.5943], ["Ta", 0.7162, 0.1788, 0.6113], ["Sc", 0.7809, 0.6656, 0.2097], ["O", 0.9329, 0.8522, 0.5086], ["Sc", 0.7463, 0.6289, 0.5289], ["Sc", 0.3461, 0.9874, 0.844], ["Sc", 0.7175, 0.1367, 0.1656], ["O", 0.8975, 0.0637, 0.168], ["O", 0.6803, 0.0242, 0.3053], ["O", 0.1891, 0.82, 0.1723], ["Sc", 0.2459, 0.4079, 0.682], ["Sc", 0.4528, 0.5573, 0.6076], ["O", 0.8942, 0.181, 0.3801], ["Sc", 0.2416, 0.6116, 0.4565], ["O", 0.9572, 0.2631, 0.9491], ["N", 0.6187, 0.2012, 0.7582], ["Sc", 0.8826, 0.0084, 0.3684], ["O", 0.548, 0.2111, 0.1959], ["O", 0.67, 0.6932, 0.3619], ["O", 0.2292, 0.5841, 0.0603], ["N", 0.7916, 0.4193, 0.8709], ["Sc", 0.6624, 0.8711, 0.4081], ["Sc", 0.6752, 0.4036, 0.4265], ["O", 0.7854, 0.2989, 0.1579], ["O", 0.453, 0.105, 0.954], ["N", 0.8732, 0.2511, 0.6453], ["Ta", 0.8183, 0.8876, 0.6595], ["Ta", 0.9355, 0.3367, 0.7823], ["Sc", 0.4265, 0.2642, 0.8627], ["O", 0.0719, 0.3205, 0.3597], ["O", 0.2045, 0.5052, 0.3097], ["O", 0.0781, 0.782, 0.7122], ["Sc", 0.5072, 0.1078, 0.3581], ["Sc", 0.1088, 0.904, 0.5736], ["N", 0.2128, 0.5846, 0.6529], ["N", 0.9812, 0.8602, 0.0257], ["O", 0.1884, 0.8003, 0.4342], ["O", 0.2849, 0.2951, 0.9928], ["O", 0.6919, 0.784, 0.1048], ["O", 0.3264, 0.3124, 0.2253], ["Sc", 0.3296, 0.8647, 0.3169], ["O", 0.5083, 0.9473, 0.7458], ["Sc", 0.6144, 0.044, 0.8593], ["Sc", 0.0882, 0.9798, 0.1311], ["O", 0.363, 0.1731, 0.4496], ["Sc", 0.9847, 0.232, 0.2185], ["N", 0.7479, 0.0159, 0.5618], ["Sc", 0.8191, 0.9072, 0.1012], ["O", 0.1355, 0.1563, 0.1311], ["N", 0.9485, 0.4952, 0.7154], ["O", 0.1667, 0.0226, 0.9321], ["Sc", 0.8727, 0.4185, 0.0486], ["O", 0.725, 0.8866, 0.8137], ["O", 0.3051, 0.165, 0.7708], ["Sc", 0.5329, 0.8922, 0.1092], ["O", 0.04, 0.624, 0.4523], ["O", 0.6787, 0.0194, 0.0359], ["O", 0.4017, 0.0158, 0.2181], ["N", 0.4375, 0.7609, 0.2076], ["Sc", 0.0149, 0.2263, 0.5075], ["O", 0.1127, 0.3286, 0.7953], ["N", 0.2765, 0.9196, 0.6701], ["Sc", 0.1414, 0.2047, 0.9347], ["O", 0.9288, 0.6014, 0.9649], ["O", 0.7322, 0.5211, 0.1208], ["Sc", 0.2666, 0.1227, 0.5974], ["O", 0.6546, 0.6114, 0.8362], ["O", 0.0266, 0.4065, 0.148], ["N", 0.4122, 0.6904, 0.4724], ["Sc", 0.2675, 0.3346, 0.3989], ["O", 0.052, 0.9603, 0.3131], ["O", 0.4844, 0.936, 0.4333], ["Sc", 0.568, 0.7802, 0.829], ["O", 0.1804, 0.2878, 0.5665]]}, "run_times": ["r²SCAN and HSE06 on the channel's crystal in our DFT code (8 atoms): 8 s on 16 vCPUs (Intel Xeon).", "melt, quench and vibrations of the glass with PET-MAD, 6 runs (103 atoms): 1,211 to 1,983 s each on 4 vCPUs (AMD EPYC, Intel Xeon).", "r²SCAN relaxation of the glass in our DFT code, 6 runs (103 atoms): 178 to 1,308 s each on 16 vCPUs (Intel Xeon).", "levels of the glass in our DFT code, once with HSE06 and twice with dielectric-dependent PBE0, 6 runs (103 atoms): 316 to 611 s each on 16 vCPUs (Intel Xeon).", "melt and quench of the insulator on the channel with PET-MAD, 10 runs (277 atoms): 546 to 2,659 s each on 16 vCPUs (AMD EPYC, Intel Xeon).", "r²SCAN relaxation of the stack in our DFT code, 10 runs (373 atoms): 197 to 676 s each on 16 vCPUs (AMD EPYC, Intel Xeon)."]}